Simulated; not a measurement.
{"formula": "CuMgAuO4", "space_group": "Imma", "property": "band gap", "method": {"name": "HSE06, without phonons or spin–orbit coupling, but for the values that name the coupling", "program": "dft", "known_error": "In our one test on a compound with trivalent Cu, Ag or Au, the mixed-valent AgO, HSE06's gap was a few tenths of an eV narrower than the measured one, though it often overstates other metals' gaps between d levels."}, "notes": ["If this gap lies between the filled and the empty d levels of Au and Cu, HSE06 may overstate it, since in pyrite it sets such levels over 1 eV farther apart than GW does (Zhang and Jiang, 2021, Front. Chem. 9, 747972).", "HSE06's band edges were sought on its k-mesh, at points where the ground state's bands lie at or near their edges, and where its own levels pointed to a narrower gap. So a place that symmetry doesn't fix is usually taken from those bands, and is only rough.", "The change that spin–orbit coupling makes to the gap is from HSE06 made self-consistent with it.", "Coordinates of k are in the reciprocal axes of the conventional cell.", "The remaining notes are on the crystal's structure and ground state.", "r²SCAN binds monovalent Cu in oxides too weakly against divalent Cu and the metal, by about 0.1 eV for each Cu atom in our test against measurement. So it makes Cu₂O unstable against CuO and Cu, though the real one is stable."], "values": {"band_gap_eV": 1.47, "gap_type": "indirect", "valence_top_at": "zone-boundary point k = (0.5, 0, 0.5)", "conduction_bottom_at": "near k = (0.42, 0.5, 0.5)", "least_direct_gap_eV": 1.93, "least_direct_gap_at": "near k = (0.53, 0, 0.11)", "band_gap_with_spin_orbit_eV": 1.42, "least_direct_gap_with_spin_orbit_eV": 1.87}, "structure": {"cell": {"a": 5.453, "b": 5.789, "c": 11.821}, "sites": [["Cu", "4c", 0.25, 0.25, 0.25], ["Mg", "4e", 0, 0.25, 0.6434], ["Au", "4a", 0, 0, 0], ["O", "8h", 0, 0.0401, 0.2646], ["O", "8i", 0.2376, 0.25, 0.9671]], "relaxed_in": "r²SCAN", "starting_structure": "a calculated one from the Alexandria database"}, "ground_state": {"method": "r²SCAN", "program": "dft", "energy_above_hull_meV_per_atom": 93, "band_gap_eV": 0.19, "band_gap_with_spin_orbit_eV": 0.14, "magnetic_order": "none"}, "notes_on_the_results": {"notes": ["In hindsight, the test on AgO probably shows no error of HSE06's."]}, "run_times": {"this_property": ["HSE06 single point with band energies, 2 runs (14 atoms): 13 s (3×3×3 k-mesh, bands at 3 k-points) and 29 s (75 k-points, bands at 7 k-points) on 16 vCPUs (AMD EPYC).", "HSE06+SOC single point with band energies (14 atoms, 3×3×3 k-mesh, bands at 3 k-points): 96 s on 16 vCPUs (AMD EPYC).", "Together these used 37 vCPU-minutes."]}}